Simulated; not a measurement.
{"formula": "LaIn2", "space_group": "Imma", "property": "a calculation that gave no result", "of": {"calculation": "magnetocrystalline anisotropy", "settings": {"functional": "r2SCAN", "self-consistent": false}}, "method": {"name": "magnetocrystalline anisotropy, for the crystal as relaxed in r²SCAN", "program": "dft"}, "caution": "The crystal's structure or ground state is in some doubt; see the notes after the results.", "structure": {"cell": {"a": 4.778, "b": 7.749, "c": 9.223}, "sites": [["La", "4e", 0, 0.25, 0.0598], ["In", "8h", 0, 0.0536, 0.6598]], "relaxed_in": "r²SCAN", "starting_structure": "a calculated one from the Materials Project"}, "ground_state": {"method": "r²SCAN", "program": "dft", "energy_above_hull_meV_per_atom": 0, "magnetic_order": "ferromagnetic"}, "notes_on_the_results": {"notes": ["The anisotropy is not settled, since the spins' response to spin–orbit coupling could not be solved.", "The remaining notes are on the crystal's structure and ground state.", "Learned potentials relaxed some other structures of this formula and put them higher, and DFT didn't calculate them, so one may still be lower.", "DFT often gives a metal weak moments that the real one lacks, so this one's may not be real."]}, "run_times": {"this_calculation": ["r²SCAN single point with force-theorem magnetic anisotropy, stopped by an error (6 atoms, 256 k-points, spin-polarised): 39 s on 16 vCPUs (Intel Xeon)."]}}